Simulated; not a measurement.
{"formula": "Cs3ClF6", "space_group": "Immm", "property": "electric field gradients and quadrupole couplings", "method": {"name": "r²SCAN", "program": "dft", "known_error": "In our tests on 74 crystals, 83 quadrupole couplings of various elements lay typically 10% from the measured ones, and within 25% four times in five, though small ones can be far off."}, "notes": ["The gradients are for atoms at rest. Vzz is the tensor's principal value of largest size. A coupling is the size of eQVzz/h, for the isotope's tabulated quadrupole moment Q (Stone, IAEA, INDC(NDS)-0833, 2021). A site's number counts its element's sites in the structure's order.", "The remaining notes are on the crystal's structure and ground state.", "The gap of a halide in r²SCAN is typically 25 to 35% too narrow, by our tests."], "values": {"sites": {"Cs1": {"Vzz_1e21_V_per_m2": -21.1, "asymmetry": 0.76, "isotope": "133Cs", "quadrupole_coupling_size_MHz": 1.75, "highest_NQR_line_MHz": 0.351}, "Cs2": {"Vzz_1e21_V_per_m2": 10.5, "asymmetry": 0.65, "isotope": "133Cs", "quadrupole_coupling_size_MHz": 0.868, "highest_NQR_line_MHz": 0.178}, "Cl": {"Vzz_1e21_V_per_m2": -71.4, "asymmetry": 0.0, "Vzz_axis": "along a", "isotope": "35Cl", "quadrupole_coupling_size_MHz": 141, "highest_NQR_line_MHz": 70.5}, "F1": {"Vzz_1e21_V_per_m2": 0.75, "asymmetry": 0.11}, "F2": {"Vzz_1e21_V_per_m2": 23.9, "asymmetry": 0.09}}}, "structure": {"cell": {"a": 4.996, "b": 6.051, "c": 15.019}, "sites": [["Cs", "2a", 0, 0, 0], ["Cs", "4j", 0.5, 0, 0.2785], ["Cl", "2c", 0.5, 0.5, 0], ["F", "4i", 0, 0, 0.1886], ["F", "8l", 0, 0.2124, 0.4149]], "relaxed_in": "r²SCAN", "starting_structure": "a calculated one from the Alexandria database"}, "ground_state": {"method": "r²SCAN", "program": "dft", "energy_above_hull_meV_per_atom": 16, "magnetic_order": "none"}, "notes_on_the_results": {"notes": ["By Löwdin's projections, Cl's p orbital along the axis of Vzz holds 1.97 electrons, and the two across it 0.92 each on average. These counts move charge from anions to cations, so they compare only between sites with like neighbours, and to about 0.03 electron. In our tests such counts followed large changes of a gradient, but not always those of about 10%.", "The remaining notes are on the crystal's structure and ground state.", "The crystal's relaxation began in space group P2_1/c with 20 atoms in the primitive cell, and ended within 0.03 Å of the higher symmetry of space group Immm."]}, "run_times": {"this_property": ["r²SCAN single point with electric field gradients (10 atoms, 200 k-points): 14 s on 4 vCPUs (Intel Xeon).", "r²SCAN single point (10 atoms, 200 k-points): 20 s on 4 vCPUs (Intel Xeon).", "Together these used 2.3 vCPU-minutes."]}}